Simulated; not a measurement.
{"formula": "ZnSO4·7H2O", "space_group": "P2_12_12_1", "property": "relaxed structure and ground state", "method": {"name": "r²SCAN+rVV10", "program": "dft", "in_general": "The crystal is relaxed with density functional theory in a plane-wave PAW code, using r²SCAN+rVV10, with spin. That is r²SCAN, a meta-GGA functional, with the nonlocal rVV10 term for dispersion forces. DFT starts from a learned potential's guess (PET-MAD or PET-OMat) where that lies near the starting structure, and from the starting structure too where the guess goes far. A few collinear magnetic orders are tried wherever a moment survives, and the relaxation keeps the starting symmetry unless such an order lowers it. All this is at 0 K, for perfectly ordered crystals, without zero-point energy, spin–orbit coupling or a Hubbard U."}, "structure": {"cell": {"a": 6.661, "b": 11.72, "c": 11.847}, "sites": [["Zn", "4a", 0.0413, 0.0829, 0.3964], ["H", "4a", -0.0094, 0.5184, 0.3647], ["H", "4a", 0.0133, 0.8963, 0.5253], ["H", "4a", 0.0225, 0.6369, 0.8855], ["H", "4a", 0.0538, 0.5684, 0.4815], ["H", "4a", 0.1045, 0.2689, 0.2796], ["H", "4a", 0.1301, 0.7667, 0.1962], ["H", "4a", 0.0882, 0.905, -0.0024], ["H", "4a", 0.2236, 0.5812, 0.9366], ["H", "4a", 0.1616, 0.779, 0.9659], ["H", "4a", 0.198, 0.8784, 0.4457], ["H", "4a", 0.1865, 0.4209, 0.7243], ["H", "4a", 0.1974, 0.9193, 0.7232], ["H", "4a", 0.2438, 0.5444, 0.6799], ["H", "4a", 0.2525, 0.9533, 0.2472], ["S", "4a", 0.0039, 0.2232, 0.8246], ["O", "4a", 0.0014, 0.2453, 0.3341], ["O", "4a", 0.0187, 0.3499, 0.8252], ["O", "4a", 0.0691, 0.5016, 0.4328], ["O", "4a", 0.0706, 0.1771, 0.9338], ["O", "4a", 0.0679, 0.9179, 0.4519], ["O", "4a", 0.1062, 0.6303, 0.9532], ["O", "4a", 0.1355, 0.1779, 0.7321], ["O", "4a", 0.2048, 0.688, 0.6979], ["O", "4a", 0.1909, 0.0298, 0.2441], ["O", "4a", 0.1875, 0.8604, 0.9549], ["O", "4a", 0.2385, 0.5378, 0.1665]], "relaxed_in": "r²SCAN+rVV10", "starting_structure": "a measured one from the Crystallography Open Database", "before_relaxation": {"space_group": "P2_12_12_1", "cell": {"a": 6.772, "b": 11.728, "c": 11.973}, "sites": [["Zn", "4a", 0.0399, 0.0777, 0.3939], ["H", "4a", 0.015, 0.518, 0.374], ["H", "4a", 0.026, 0.885, 0.496], ["H", "4a", 0.038, 0.631, 0.903], ["H", "4a", 0.06, 0.568, 0.475], ["H", "4a", 0.085, 0.254, 0.271], ["H", "4a", 0.092, 0.754, 0.193], ["H", "4a", 0.122, 0.904, 0.005], ["H", "4a", 0.176, 0.585, 0.945], ["H", "4a", 0.186, 0.81, 0.965], ["H", "4a", 0.197, 0.871, 0.432], ["H", "4a", 0.21, 0.436, 0.714], ["H", "4a", 0.216, 0.912, 0.724], ["H", "4a", 0.238, 0.542, 0.695], ["H", "4a", 0.246, 0.964, 0.25], ["S", "4a", 0.0092, 0.2266, 0.817], ["O", "4a", 0.0047, 0.2392, 0.3293], ["O", "4a", 0.0171, 0.3511, 0.814], ["O", "4a", 0.0657, 0.5097, 0.4376], ["O", "4a", 0.0737, 0.1851, 0.9247], ["O", "4a", 0.0737, 0.9147, 0.4512], ["O", "4a", 0.1091, 0.627, 0.96], ["O", "4a", 0.1369, 0.1803, 0.7287], ["O", "4a", 0.1924, 0.6886, 0.7047], ["O", "4a", 0.1939, 0.0288, 0.2485], ["O", "4a", 0.2032, 0.8642, 0.964], ["O", "4a", 0.2269, 0.5318, 0.1726]]}}, "values": {"volume_Å3_per_atom": 8.56, "density_g_per_cm3": 2.07, "formation_energy_eV_per_atom": -1.204, "cohesive_energy_eV_per_atom": 3.75, "band_gap_eV": 5.53, "least_direct_gap_eV": 5.53, "magnetic_order": "none"}, "measured": ["The calculation began from the structure of COD 9017540 (Anderson et al., Mineralogical Magazine, 2005)."], "notes_on_the_results": {"notes": ["Relaxed ZnSO₄·7H₂O: space group P2_12_12_1, 108 atoms in the primitive cell, 8.56 Å³ per atom, 2.07 g/cm³", "Neighbours: Zn has 6 O at 2.05 to 2.15 Å [ZnO₆ octahedron, angles 86 to 97°]. H1, H2, H3, H4, H9, H11 and H12 have 1 O at 0.98 to 0.99 Å, and face 1 O at 1.75 to 1.87 Å (O–H···O 159 to 173°). H5, H6, H7, H8, H10, H13 and H14 have 1 O at 0.98 to 0.99 Å, and face 1 O at 1.67 to 1.75 Å (O–H···O 170 to 177°). S has 4 O (2 at 1.47, 1 at 1.49 and 1 at 1.50 Å). O1, O5, O6, O9, O10 and O11 have 2 H at 0.98 to 0.99 Å (104 to 109° apart) and 1 Zn at 2.05 to 2.15 Å. O2, O4, O7 and O8 have 1 S at 1.47 to 1.50 Å. O3 has 2 H at 0.98 Å (106° apart).", "The strongest bonds, judged by their lengths, form separate ZnO₆H₁₂, SO₄ and H₂O groups, and the shortest contact between those is H–O at 1.67 Å. Between atoms other than H it is O–O at 2.65 Å.", "DFT ends in this structure both from the starting structure and from a learned potential's guess.", "Formation energy: −1.204 eV per atom, from hcp Zn (space group P6_3/mmc), H₂ molecules, orthorhombic S₈ (space group Fddd) and O₂ molecules.", "Magnetism: no moments survive from a start with parallel spins.", "Band gap (r²SCAN+rVV10): 5.53 eV, direct, at Γ."]}, "run_times": {"this_calculation": ["The learned potential PET-MAD, first guess at the structure, which DFT may not use (108 atoms): 69 s on 4 vCPUs (Intel Xeon).", "r²SCAN+rVV10 single point, 2 runs (108 atoms, 12 k-points, spin-polarised): 33 to 34 s each on 16 vCPUs (Intel Xeon).", "r²SCAN+rVV10 relaxation, 4 runs (108 atoms): from 26 s (12 k-points, 6 steps) to 39 s (54 k-points, 2 steps) on 16 vCPUs (AMD EPYC), summing to 2.3 min.", "r²SCAN+rVV10 single point with band energies, 2 runs (108 atoms, 12 k-points): 16 s (bands at 4 k-points) and 49 s (bands at 45 k-points) on 16 vCPUs (AMD EPYC).", "Together these used 77 vCPU-minutes."]}}